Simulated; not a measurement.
{"material": "NbNi3", "space_group": "Pmmn (59)", "method": "Plane-wave PAW DFT in our DFT code, on a perfect, fully ordered crystal, which may really be disordered, or stable only at another pressure or temperature. The main method, r²SCAN, relaxed it at 0 K within its space group, and searched its primitive cell for a lower electronic or magnetic state. Its Fermi surface is in r²SCAN, PBEsol, LAK (the meta-GGA of Lebeda, Aschebrock and Kümmel), HSE06 and r²SCAN with spin–orbit coupling, all from that structure and any moments, with no further search. Spin–orbit coupling is left out unless it's named. The interpolated bands were cut into sheets at a row of energies, for a thermal mean at 295 K, and Chambers's formula was summed over the electrons' semiclassical orbits on them, without magnetic breakdown. Except in any section on phonons, the scattering isn't calculated. Every state is assumed to have either the same mean free path λ or the same relaxation time, whose size then cancels from the weak-field Hall coefficient.", "definitions": "The Hall tensor R is that of E = (R B) × J, and is negative for electrons. Its mean is a third of its trace. The Hall density is 1/|eR|, from that mean, and counts the carriers only for a single round pocket. ρλ is the resistivity times an equal path, and its mean is that of the mean conductivity. The Hall mobility is the size of the mean R over the mean resistivity, so in an anisotropic metal it mixes directions. It's left out where the anisotropy is extreme, or puts it above the mobility for every choice of axes. The ballistic conductance is per area of the named plane. x lies along a, y in the plane of a and b, and z at right angles to both.", "tests": "Our tests, as shares of a Hall tensor's largest component (or of 0.5e-10 m³/C, if that is more), for assumed scattering: in the main method, finer meshes and sheets moved about 4,000 metals' tensors at 0 K by a median 0.3%, about one in 100 by over 10%, and the worst by 56%. Our own sum over the triangles stands in for the orbits where the usual sheets failed, where ρλ differs over tenfold between directions, or where the tensors at 0 and 295 K lie very far apart. In PBEsol, VASP with BoltzTraP2 repeated 131 cells of up to 8 atoms within a median 2.5% for equal paths and 5% for equal times, though a tenth were over about 20% off, and the worst 73%. The finer settings moved the mean transverse magnetoresistance at 100 T nm by a median 0.3% of itself and up to 20%, where it's over 0.001%. HSE06's k-mesh is twice as coarse as the others', and neither it nor the phonons' meshes were tested.", "lab_check": "Our Hall coefficients missed their lab check, which was fixed beforehand for equal paths. In 15 nonmagnetic compounds at room temperature, two of them silicides and none an aluminide, the main method's differed from the measured ones by a median 59%, with one sign wrong, and 5 of 14 elements' signs were wrong too. For equal times the compounds' differed by 57%, with no sign wrong. With the phonons' own scattering they differed by 39%, with no sign wrong, in the 14 that gave a value. Most of the measurements are of films or were read off figures, and three doubtful ones were left out. Other studies of three of our worst misses, which we looked for only afterwards, differ from those used by up to tenfold and lie nearer to ours, so these figures may overstate our errors up to twofold.", "series": ["Crystals in Pmmn with 2+4 Ni and 2 X in the primitive cell: Hall coefficients"], "doubts": ["Some of these results are doubtful; see the notes after them."], "with_the_phonons'_scattering": {"method": "The linearised Boltzmann equation was solved at 295 K, at each functional's own 0 K lattice and without spin–orbit coupling, with harmonic phonons and their couplings from density-functional perturbation theory. It leaves out thermal expansion, anharmonicity, defects and all other scattering. The mean free path is ρλ over the resistivity, averaged over three axes.", "by_method": {"r²SCAN": {"Hall_coefficient_1e-10_m3_C": {"field along a": 7.5, "field along b": 5.61, "field along c": 2.92, "mean": 5.35}, "resistivity_uohm_cm": {"along a": 21.1, "along b": 19.2, "along c": 44.2, "mean": 24.5}, "mean_free_path_nm": 5.4, "Hall_mobility_cm2_V_s": 22.0, "cell_lengths_A": [4.215, 5.064, 4.511]}}, "the_resistivity's_lab_check": "This method missed its lab check. At room temperature the main method differed from the measured phonon-limited resistivities of 10 compounds by a factor of 1.6 on average (7 too low). Studies of one compound can differ by 70%. It differed from 16 less certain values, most of which include defects' resistance, by a factor of 1.9 on average (15 too low)."}, "Hall_coefficient_at_295_K_for_assumed_scattering_1e-10_m3_C": {"r²SCAN": {"equal_mean_free_paths": {"field along a": 2.17, "field along b": 3.72, "field along c": -0.316, "mean": 1.86}, "equal_relaxation_times": {"field along a": 7.72, "field along b": 5.05, "field along c": 2.53, "mean": 5.1}}, "PBEsol": {"equal_mean_free_paths": {"field along a": 1.87, "field along b": 3.78, "field along c": -0.347, "mean": 1.77}, "equal_relaxation_times": {"field along a": 7.38, "field along b": 5.29, "field along c": 2.44, "mean": 5.03}}, "LAK": {"equal_mean_free_paths": {"field along a": 2.66, "field along b": 3.24, "field along c": -0.271, "mean": 1.88}, "equal_relaxation_times": {"field along a": 8.3, "field along b": 4.59, "field along c": 2.77, "mean": 5.22}}, "HSE06": {"equal_mean_free_paths": {"field along a": 2.42, "field along b": 3.13, "field along c": -0.031, "mean": 1.84}, "equal_relaxation_times": {"field along a": 6.23, "field along b": 3.45, "field along c": 2.02, "mean": 3.9}}, "r²SCAN with spin–orbit coupling": {"equal_mean_free_paths": {"field along a": 2.2, "field along b": 3.72, "field along c": -0.17, "mean": 1.92}, "equal_relaxation_times": {"field along a": 8.13, "field along b": 5.2, "field along c": 3.07, "mean": 5.47}}}, "its_mean_for_equal_paths": {"sign": "All 5 methods with a value have it positive, though they share that assumption.", "range_across_methods_1e-10_m3_C": 0.15, "as_percent_of_their_mean_size": 8.1}, "from_that_mean": {"r²SCAN": {"sign": "as of holes", "Hall_density_1e22_per_cm3": 3.36, "Hall_density_per_atom": 0.404, "Hall_mobility_for_each_nm_of_path_cm2_V_s": 1.39}, "PBEsol": {"sign": "as of holes", "Hall_density_1e22_per_cm3": 3.53, "Hall_density_per_atom": 0.425, "Hall_mobility_for_each_nm_of_path_cm2_V_s": 1.34}, "LAK": {"sign": "as of holes", "Hall_density_1e22_per_cm3": 3.33, "Hall_density_per_atom": 0.4, "Hall_mobility_for_each_nm_of_path_cm2_V_s": 1.37}, "HSE06": {"sign": "as of holes", "Hall_density_1e22_per_cm3": 3.39, "Hall_density_per_atom": 0.408, "Hall_mobility_for_each_nm_of_path_cm2_V_s": 1.33}, "r²SCAN with spin–orbit coupling": {"sign": "as of holes", "Hall_density_1e22_per_cm3": 3.26, "Hall_density_per_atom": 0.392, "Hall_mobility_for_each_nm_of_path_cm2_V_s": 1.4}}, "by_band_in_r²SCAN_for_equal_paths": {"about": "The bands near the Fermi level, upwards in energy, but for those with next to no part. Two that a screw axis sticks together on a face of the zone count as one.", "bands": [{"percent_of_the_conductivity": 6.6, "part_of_the_mean_Hall_coefficient_1e-10_m3_C": 1.09}, {"percent_of_the_conductivity": 87.0, "part_of_the_mean_Hall_coefficient_1e-10_m3_C": 1.97}, {"percent_of_the_conductivity": 6.3, "part_of_the_mean_Hall_coefficient_1e-10_m3_C": -1.21}]}, "magnetoresistance": {"about": "The rise of the resistivity in a field, in % and to no finer than 0.001, for equal paths. It depends only on the field times the path. A mean is over fields and currents along x, y and z. These values have no lab check.", "transverse_mean": {"r²SCAN": {"100 T nm": 1.0, "1000 T nm": 33.0}, "PBEsol": {"100 T nm": 0.98, "1000 T nm": 33.0}, "LAK": {"100 T nm": 0.99, "1000 T nm": 32.0}, "HSE06": {"100 T nm": 0.91, "1000 T nm": 30.0}, "r²SCAN with spin–orbit coupling": {"100 T nm": 1.2, "1000 T nm": 38.0}}, "longitudinal_mean": {"r²SCAN": {"100 T nm": 0.43, "1000 T nm": 11.0}, "PBEsol": {"100 T nm": 0.42, "1000 T nm": 11.0}, "LAK": {"100 T nm": 0.42, "1000 T nm": 11.0}, "HSE06": {"100 T nm": 0.43, "1000 T nm": 9.8}, "r²SCAN with spin–orbit coupling": {"100 T nm": 0.32, "1000 T nm": 7.4}}, "in_r²SCAN_at_100_T_nm": {"field along x": {"current along x": 0.38, "current along y": 0.38, "current along z": 0.89}, "field along y": {"current along x": 1.2, "current along y": 0.23, "current along z": 1.5}, "field along z": {"current along x": 1.5, "current along y": 0.51, "current along z": 0.67}}}, "Fermi_surface": {"r²SCAN": {"rho_lambda_1e-16_ohm_m2": {"along a": 11.7, "along b": 10.5, "along c": 23.1, "mean": 13.4}, "mean_speed_1e5_m_s": 3.33, "ballistic_conductance_1e15_S_m2": {"(001)": 0.362, "(100)": 0.616, "(010)": 0.666, "(110)": 0.609, "(101)": 0.541, "(011)": 0.538, "(111)": 0.555}}, "PBEsol": {"rho_lambda_1e-16_ohm_m2": {"along a": 11.6, "along b": 10.4, "along c": 22.0, "mean": 13.2}, "mean_speed_1e5_m_s": 3.19, "ballistic_conductance_1e15_S_m2": {"(001)": 0.377, "(100)": 0.62, "(010)": 0.671, "(110)": 0.616, "(101)": 0.55, "(011)": 0.547, "(111)": 0.564}}, "LAK": {"rho_lambda_1e-16_ohm_m2": {"along a": 11.9, "along b": 10.6, "along c": 24.4, "mean": 13.7}, "mean_speed_1e5_m_s": 3.25, "ballistic_conductance_1e15_S_m2": {"(001)": 0.348, "(100)": 0.604, "(010)": 0.656, "(110)": 0.597, "(101)": 0.528, "(011)": 0.525, "(111)": 0.542}}, "HSE06": {"rho_lambda_1e-16_ohm_m2": {"along a": 12.6, "along b": 10.1, "along c": 25.7, "mean": 13.8}, "mean_speed_1e5_m_s": 4.83, "ballistic_conductance_1e15_S_m2": {"(001)": 0.332, "(100)": 0.591, "(010)": 0.672, "(110)": 0.586, "(101)": 0.507, "(011)": 0.534, "(111)": 0.531}}, "r²SCAN with spin–orbit coupling": {"rho_lambda_1e-16_ohm_m2": {"along a": 12.1, "along b": 10.6, "along c": 23.4, "mean": 13.7}, "mean_speed_1e5_m_s": 3.29, "ballistic_conductance_1e15_S_m2": {"(001)": 0.356, "(100)": 0.595, "(010)": 0.651, "(110)": 0.597, "(101)": 0.528, "(011)": 0.528, "(111)": 0.545}}}, "at_0_K": {"Hall_coefficient_1e-10_m3_C": {"r²SCAN": {"equal_mean_free_paths": {"field along a": 2.14, "field along b": 4.69, "field along c": -0.45, "mean": 2.13}, "equal_relaxation_times": {"field along a": 7.97, "field along b": 5.54, "field along c": 2.6, "mean": 5.37}}}, "largest_change_of_a_component_with_finer_meshes_and_sheets_in_r²SCAN": {"equal_mean_free_paths": {"1e-10_m3_C": 0.005, "percent_of_the_largest_component": 0.1}, "equal_relaxation_times": {"1e-10_m3_C": 0.012, "percent_of_the_largest_component": 0.2}}}, "copper_calculated_likewise": {"Hall_coefficient_at_295_K_1e-10_m3_C": {"with_the_phonons'_scattering": {"r²SCAN": -0.399, "PBEsol": -0.389, "RPBE": -0.477}, "equal_mean_free_paths": {"r²SCAN": -0.357, "PBEsol": -0.358, "LAK": -0.35, "HSE06": -0.375}, "equal_relaxation_times": {"r²SCAN": -0.452, "PBEsol": -0.453, "LAK": -0.444, "HSE06": -0.472}}, "transverse_magnetoresistance_at_100_T_nm_percent": {"r²SCAN": 0.027, "PBEsol": 0.027, "LAK": 0.027, "HSE06": 0.028}}, "structure_in_r²SCAN": {"conventional_cell": {"lengths_A": [4.2147, 5.0643, 4.5113], "angles_deg": [90.0, 90.0, 90.0]}, "primitive_vectors_A": [[4.2147, 0.0, 0.0], [0.0, 5.0643, 0.0], [0.0, 0.0, 4.5113]], "fractional_sites": [["Nb", 0.0, 0.0, 0.1507], ["Nb", 0.5, 0.5, 0.8493], ["Ni", 0.0, 0.5, 0.1837], ["Ni", 0.5, 0.0, 0.8163], ["Ni", 0.0, 0.751, 0.6586], ["Ni", 0.0, 0.249, 0.6586], ["Ni", 0.5, 0.251, 0.3414], ["Ni", 0.5, 0.749, 0.3414]]}, "notes_on_the_results": {"doubts": ["In HSE06 the program warned of a possible lower state, with a gap or unpaired spins, though true metals can get that warning too. None was searched for.", "For a field along at least one axis, the Hall coefficient's sign depends on the scattering.", "In r²SCAN its ρλ differs 2.2-fold between directions, so a polycrystal's Hall coefficient can lie far from this mean."]}, "run_times": ["r²SCAN relaxation of the crystal, with a search for lower electronic states, in our DFT code (8 atoms): 205 s on 32 vCPUs (Intel Xeon).", "r²SCAN Fermi sheets at 295 K, with their orbits in a magnetic field, in our DFT code (8 atoms): 163 s on 16 vCPUs (Intel Xeon).", "r²SCAN Fermi sheets at 0 K, with their orbits in a magnetic field, in our DFT code, 2 runs (8 atoms): 45 to 138 s each on 16 vCPUs (Intel Xeon).", "PBEsol Fermi sheets at 295 K, with their orbits in a magnetic field, in our DFT code (8 atoms): 96 s on 16 vCPUs (AMD EPYC).", "LAK Fermi sheets at 295 K, with their orbits in a magnetic field, in our DFT code (8 atoms): 122 s on 16 vCPUs (AMD EPYC).", "HSE06 Fermi sheets at 295 K, with their orbits in a magnetic field, in our DFT code (8 atoms): 177 s on 16 vCPUs (Intel Xeon).", "r²SCAN with spin–orbit coupling Fermi sheets at 295 K, with their orbits in a magnetic field, in our DFT code (8 atoms): 153 s on 16 vCPUs (AMD EPYC).", "r²SCAN phonons and their Hall coefficient, in our DFT code (8 atoms): 1,279 s on 32 vCPUs (AMD EPYC)."]}